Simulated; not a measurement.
{"formula": "C5H9N2O8Y", "space_group": "C222_1", "property": "electronic permittivity and Born charges", "method": {"name": "HSE06 perturbation theory, with the ions held, on the structure from r²SCAN+rVV10", "program": "dft", "known_error": "In our tests of HSE06 on 19 crystals without moments, the electronic permittivity was typically 2% from the measured one, and at worst 35% too low, but no tested crystal was molecular or hydrogen-bonded."}, "notes": ["The indices and the reflectance, at normal incidence, hold well below the gap and above the vibrations, and the polarisability is by Clausius and Mossotti's relation. A single permittivity is a mean over directions, and the single index and the reflectance follow from the mean electronic permittivity. The principal indices are listed lowest first, and the birefringence is their spread.", "Tensors have x along a and y in the plane of a and b, and a Born tensor is that of the atom at its site's listed position, with a row for each direction of the field. An element's sites are numbered in the structure's order.", "The structure's stability wasn't tested in HSE06.", "The remaining notes are on the crystal's structure and ground state.", "The gap in r²SCAN+rVV10 is typically 20 to 30% too narrow, by our tests."], "structure": {"cell": {"a": 6.623, "b": 18.414, "c": 8.37}, "sites": [["N", "8c", 0.1401, 0.0604, 0.3333], ["H", "4a", 0.2567, 0, 0], ["H", "4b", 0, 0.1524, 0.25], ["H", "4b", 0, 0.8132, 0.25], ["H", "8c", 0.1586, 0.0054, 0.3275], ["H", "8c", 0.1954, 0.2101, 0.0503], ["H", "8c", 0.237, 0.0911, 0.3996], ["Y", "4b", 0, 0.3568, 0.25], ["C", "4a", 0.4234, 0, 0], ["C", "4b", 0, 0.0933, 0.25], ["C", "4b", 0, 0.873, 0.25], ["C", "8c", 0.2297, 0.2565, 0.971], ["O", "8c", 0.0141, 0.4495, 0.0699], ["O", "8c", 0.1651, 0.0951, 0.7738], ["O", "8c", 0.1748, 0.3183, 0.0161], ["O", "8c", 0.1787, 0.2559, 0.3426]], "relaxed_in": "r²SCAN+rVV10", "starting_structure": "a measured one from the Crystallography Open Database"}, "values": {"electronic_permittivity": 2.41, "refractive_index": 1.55, "principal_refractive_indices": [1.518, 1.554, 1.586], "birefringence": 0.068, "reflectance_below_the_gap": 0.047, "electronic_polarisability_Å3_per_formula_unit": 19.5, "electronic_permittivity_tensor": [[2.41, 0, 0], [0, 2.52, 0], [0, 0, 2.31]], "born_charges_e": [{"site": "N", "mean": -0.98, "tensor": [[-1.14, 0.39, -0.49], [-0.02, -0.8, -0.06], [-0.51, 0.31, -0.99]]}, {"site": "H1", "mean": -0.01, "tensor": [[-0.24, 0, 0], [0, 0.07, 0.02], [0, 0.03, 0.15]]}, {"site": "H2", "mean": 0.23, "tensor": [[0.18, 0, 0.03], [0, 0.29, 0], [0.02, 0, 0.22]]}, {"site": "H3", "mean": 0.01, "tensor": [[0.1, 0, -0.02], [0, -0.21, 0], [-0.04, 0, 0.14]]}, {"site": "H4", "mean": 0.49, "tensor": [[0.32, -0.1, -0.06], [-0.05, 0.76, 0.1], [-0.06, -0.03, 0.37]]}, {"site": "H5", "mean": -0.01, "tensor": [[0.1, -0.05, 0.07], [-0.02, -0.14, 0.11], [0.06, 0.14, 0.02]]}, {"site": "H6", "mean": 0.54, "tensor": [[0.52, 0.19, 0.18], [0.14, 0.58, 0.18], [0.18, 0.22, 0.51]]}, {"site": "Y", "mean": 4.22, "tensor": [[4.26, 0, -0.25], [0, 4.4, 0], [-0.14, 0, 4.0]]}, {"site": "C1", "mean": 1.79, "tensor": [[1.5, 0, 0], [0, 2.62, -1.44], [0, -1.54, 1.24]]}, {"site": "C2", "mean": 1.01, "tensor": [[1.5, 0, 0.95], [0, 0.48, 0], [1.06, 0, 1.06]]}, {"site": "C3", "mean": 1.58, "tensor": [[3.14, 0, -0.55], [0, 1.23, 0], [-0.29, 0, 0.36]]}, {"site": "C4", "mean": 1.61, "tensor": [[0.92, -0.56, -1.01], [-0.64, 1.99, 0.89], [-0.99, 0.85, 1.93]]}, {"site": "O1", "mean": -1.63, "tensor": [[-1.14, 0.21, -0.08], [0.69, -2.29, 1.09], [-0.41, 1.13, -1.45]]}, {"site": "O2", "mean": -1.48, "tensor": [[-2.56, 0.53, -0.32], [0.06, -1.2, -0.02], [-0.15, 0.08, -0.68]]}, {"site": "O3", "mean": -1.47, "tensor": [[-1.01, 0.53, 0.54], [0.39, -2.04, -0.45], [0.55, -0.85, -1.37]]}, {"site": "O4", "mean": -1.48, "tensor": [[-1.24, 0.3, -0.79], [0.51, -1.29, 0.87], [-0.79, 0.42, -1.93]]}]}, "ground_state": {"method": "r²SCAN+rVV10", "program": "dft", "energy_above_hull_meV_per_atom": 124, "magnetic_order": "none"}, "run_times": {"this_property": ["HSE06 single point (50 atoms, 6 k-points): 49 s on 16 vCPUs (Intel Xeon).", "HSE06 DFPT permittivity and Born charges with their ground state (50 atoms, 6 k-points, further k-points of its own for the field's response): 92 s on 16 vCPUs (Intel Xeon).", "Together these used 38 vCPU-minutes."]}}